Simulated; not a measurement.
{"formula": "BaZrO3", "space_group": "Pm-3m", "property": "relaxed structure and ground state", "method": {"name": "rev-vdW-DF2", "program": "VASP 6.6.1", "in_general": "The crystal is relaxed with density functional theory in VASP, a plane-wave PAW code, using rev-vdW-DF2, a nonlocal van der Waals functional, with spin. DFT starts from a learned potential's guess (PET-MAD or PET-OMat) where that lies near the starting structure, and from the starting structure too where the guess goes far. A few collinear magnetic orders are tried wherever a moment survives, and the relaxation keeps the starting symmetry unless such an order lowers it. All this is at 0 K, for perfectly ordered crystals, without zero-point energy, spin–orbit coupling or a Hubbard U. VASP gives the energies, forces and stresses, and our own optimiser moves the atoms and the cell, with the stress corrected for the finite cutoff."}, "values": {"volume_Å3_per_atom": 14.87, "density_g_per_cm3": 6.18, "formation_energy_eV_per_atom": -3.51, "band_gap_eV": 3.22, "least_direct_gap_eV": 3.42, "magnetic_order": "none"}, "structure": {"cell": {"a": 4.205}, "sites": [["Ba", "1a", 0, 0, 0], ["Zr", "1b", 0.5, 0.5, 0.5], ["O", "3c", 0, 0.5, 0.5]], "relaxed_in": "rev-vdW-DF2", "starting_structure": "a measured one from the Crystallography Open Database", "before_relaxation": {"space_group": "Pm-3m", "cell": {"a": 4.191}, "sites": [["Ba", "1a", 0, 0, 0], ["Zr", "1b", 0.5, 0.5, 0.5], ["O", "3c", 0, 0.5, 0.5]]}}, "measured": ["Measured at an unlisted temperature: a = 4.191 Å (Levin et al., Journal of Solid State Chemistry 175, 170, 2003; COD 1532743). The relaxed volume is 1.0% larger."], "notes_on_the_results": {"notes": ["Relaxed BaZrO₃: space group Pm-3m, 5 atoms in the primitive cell, 14.87 Å³ per atom, 6.18 g/cm³", "Neighbours: Ba has 12 O at 2.97 Å [BaO₁₂ cuboctahedron]. Zr has 6 O at 2.10 Å [ZrO₆ octahedron]. O has 2 Zr at 2.10 Å (180° apart) and 4 Ba at 2.97 Å. The shortest Ba–Zr distance is 3.64 Å.", "Formation energy: −3.510 eV per atom, from bcc Ba (space group Im-3m), hcp Zr (space group P6_3/mmc) and O₂ molecules.", "Magnetism: no moments survive from a start with parallel spins.", "Band gap (rev-vdW-DF2): 3.22 eV, indirect, from R to Γ. The least direct gap is 3.42 eV, at Γ."]}, "run_times": {"this_calculation": ["VASP, rev-vdW-DF2 single point, 2 runs (5 atoms): 21 s (54 k-points, spin-polarised, light settings) and 44 s (256 k-points) on 16 vCPUs (AMD EPYC).", "The learned potential PET-OMat, finite-difference Hessian to precondition DFT's relaxation (5 atoms): 12 s on 4 vCPUs (AMD EPYC).", "VASP, rev-vdW-DF2 relaxation (5 atoms, 54 k-points, 3 steps): 36 s on 16 vCPUs (AMD EPYC).", "VASP, rev-vdW-DF2 single point with band energies (5 atoms, 128 k-points, bands at 52 k-points): 34 s on 16 vCPUs (AMD EPYC).", "Together these used 37 vCPU-minutes."]}}